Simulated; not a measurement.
{"formula": "CeIrAl", "space_group": "Pnma", "property": "orbital make-up of the electronic states", "method": {"name": "r²SCAN, with Löwdin's projections of the states", "program": "our DFT code", "known_error": "In our tests on 61 crystals, our DFT code and VASP agreed within 0.05 eV on a centre and 1 point on a share nine times in ten, but another choice of orbitals often changes a share by 10 to 60% of itself, and typically moves a centre by 0.1 eV, or by 0.3 for an early metal's d and 0.7 for a metal's p."}, "notes": ["Our DFT code projects the states on free atoms' orbitals, made orthogonal by Löwdin's method, and our own script averages over energy, so counts and shares are approximate.", "A shell's centre is the mean energy of the middle 80% of its filled states, over all its element's atoms, and its marks are the means around their 10% and 90% points. Its count includes its share of the bonds, so a formally empty shell has one too.", "Energies are from the Fermi level, and states are counted down to −12 eV, or −17 for Ce 5d and Al 3p. A shell may have gaps between its marks, so its centre is a mean and needn't be a level. Weight in a distant band can pull a mark far out, and the centre too.", "Densities of states are of both spins, and are converged to about 5%, except beside narrow peaks and in dips. Those at the Fermi level are averaged over about 0.1 eV, so beside a steep edge they take in its tail.", "The rest of the states lies in shells that aren't named, such as most elements' outer s, or in no orbital, as between the atoms. Most metals' empty p shells aren't projected on, so their neighbours' counts and shares take in part of that weight.", "The d shell of Ce is wide enough to take in part of the neighbours' states, so its weight in the filled states and at the Fermi level can be too high.", "These states are calculated without spin–orbit coupling, which would split Ce 4f and Ir 5d.", "The remaining notes are on the crystal's structure and ground state.", "r²SCAN leaves the 4f electron of trivalent Ce at the Fermi level, which can make an insulator a metal. A partly filled 4f shell has several states in r²SCAN, and a calculation can end in one that is up to 0.1 eV per atom above the lowest."], "caution": "The crystal's structure or ground state is in some doubt; see the notes after the results.", "values": {"filled_shells": {"Ce 5d": {"electrons_per_atom": 2.5, "centre_eV": -2.79, "lower_mark_eV": -5.6, "upper_mark_eV": -0.5}, "Ce 4f": {"electrons_per_atom": 1.1, "centre_eV": -0.9, "lower_mark_eV": -3.0, "upper_mark_eV": -0.1}, "Ir 5d": {"electrons_per_atom": 8.0, "centre_eV": -2.94, "lower_mark_eV": -4.3, "upper_mark_eV": -1.7}, "Al 3p": {"electrons_per_atom": 1.9, "centre_eV": -3.0, "lower_mark_eV": -5.7, "upper_mark_eV": -0.5}}, "states_at_the_fermi_level_per_eV_per_atom": 0.97, "mean_states_per_eV_per_atom_in_ranges_from_the_fermi_level": {"−1.5 to 0 eV": 0.67, "−0.3 to 0 eV": 0.81, "0 to 0.3 eV": 1.49, "0 to 1.5 eV": 3.14}, "shares_at_the_fermi_level_percent": {"Ce 4f": 70, "Ce 5d": 11, "Al 3p": 9, "Ir 5d": 5, "the rest": 5}, "states_at_the_fermi_level_per_eV_per_atom_of_its_element": {"Ce 5d": 0.31, "Ce 4f": 2.04, "Ir 5d": 0.15, "Al 3p": 0.26}}, "structure": {"cell": {"a": 6.883, "b": 4.33, "c": 7.929}, "sites": [["Ce", "4c", 0.0379, 0.25, 0.1805], ["Ir", "4c", 0.2624, 0.25, 0.8818], ["Al", "4c", 0.1329, 0.25, 0.5607]], "relaxed_in": "r²SCAN", "starting_structure": "a calculated one from the Materials Project"}, "ground_state": {"method": "r²SCAN", "program": "our DFT code", "energy_above_hull_meV_per_atom": 0, "magnetic_order": "antiferromagnetic", "kind_of_order_is_decided_in_this_method": false}, "notes_on_the_results": {"notes": ["Within 1.5 eV of the Fermi level the density of states, per eV and atom and averaged over about 0.1 eV, is highest (6.25) at +0.55 eV. It stays above half of that from +0.33 to +0.78 eV. Within 1.5 eV of the Fermi level it is lowest (0.45) at the lower end of that range.", "The remaining notes are on the crystal's structure and ground state.", "The magnetic order is undecided, since the lowest states are too close to rank with confidence. DFT often gives a metal weak moments that the real one lacks, so this one's may not be real.", "In its magnetic order, a distortion shifts atoms by up to 0.03 Å, which is averaged out in the structure that is given."]}, "run_times": {"this_property": ["Our DFT code, r²SCAN single point with density of states (24 atoms, 128 k-points, 735-point k-mesh for the density of states, spin-polarised): 9.2 min on 16 vCPUs (AMD EPYC)."]}}